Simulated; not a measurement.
{"title": "Selective deposition: MoCl₅ [molybdenum pentachloride] on a layer of the inhibitor Et₂S [diethyl sulfide] on bare Mo(110)", "layer": {"each_molecule_binds_by": "Et₂S → C₂H₅S* + C₂H₅*", "molecules_in_the_full_cell": 4, "molecules_per_nm2": 2.6, "note": "The layer is taken as given here, whether or not it would form and last at a process's temperature."}, "notation": "A star marks what is bound to the surface, and an inhibitor's group is written as its formula in square brackets.", "series": [{"series": "Selective deposition: MoCl₅ [molybdenum pentachloride] on a layer of Et₂S [diethyl sulfide] on each surface", "what_changes": "the surface"}, {"series": "Selective deposition: each precursor on a layer of Et₂S [diethyl sulfide] on bare Mo(110)", "what_changes": "the precursor"}, {"series": "Selective deposition: MoCl₅ [molybdenum pentachloride] on a layer of each inhibitor on bare Mo(110)", "what_changes": "the inhibitor"}], "method": {"slab": "The slab was cut from the bulk crystal, with 4 atomic layers. The lowest 2 are held at the bulk's places. Its pattern was then repeated in a wider cell. Learned potentials proposed the layer's packing. For this record DFT relaxed all but the 44 held atoms of the slab's 148 (Mo₈₈C₁₆H₄₀S₄), in a periodic cell of 12.96 by 13.34 Å at 117° (1.54 nm²) that is 27.5 Å high. Those atoms and that height are the full layer's.", "dft": "Plane-wave PAW DFT, with a cutoff of 510 eV (around which the plane waves fade out), a 2×2 mesh of k-points shifted from Γ by 0.5 and 0.5 of a step, Gaussian smearing of 0.2 eV and a dipole correction. Each gas is one molecule in a box, at the same cutoff. Structures were converged on r²SCAN+rVV10's own forces, to 0.05 eV/Å, or at worst 0.1, unless a doubt says otherwise, by our optimiser, in which a learned potential only chooses the next point. Each energy is then a single point with a search for lower electronic states, magnetic ones included. The values in optB88-vdW and rev-vdW-DF2 are such single points on r²SCAN+rVV10's structures, and not those methods' own minima or saddles.", "search": "The structures were proposed by the potential PET-MAD (PET-MAD-S 1.6, learned from r²SCAN without spin), with D3(BJ) added. For binding, the whole precursor was dropped on the layer from up to 32 starts, and the lowest were briefly annealed with the layer. A reaction's own start counts as bound too, unless the potential's way in to it has a hump that would hinder it. A lower start behind such a hump is noted, or listed as a reaction if it binds by over 1.8 eV. Each search's energies count from the lowest, in DFT, of a few forms of the layer alone, among them any lower one that it had itself made. These reactions were searched, unless a note says otherwise: the sort that is fastest on the clean face and up to two others, at the roomiest places that the layer leaves, and the likeliest of a few sorts of attack on the inhibitor. For each, the precursor was lowered into the layer from up to 32 starts, held with its bonds half made, and annealed. The lowest structures were climbed to saddles, or scanned along those bonds. Where the top was low, the precursor was also drawn back out by stages, to look for a higher point on its way in. DFT then converged the best path's top and its products, but didn't follow the path between them. A saddle has a negative curvature in DFT along the reacting bonds, and may have soft unstable motions besides. Where none was reached, the top is a structure that springs held, without the springs' energy, which can lie above or below the true saddle. Where the way in has a top too, the values are for the one whose free energy at 500 K is estimated to be higher, and each rate takes whichever is higher by its own method and temperature. A second learned potential also annealed some of the best structures, and its structure is used where DFT found that clearly lower. A lower pose or path, or another reaction altogether, may exist.", "states": "All of these are r²SCAN+rVV10's, unless a key names another method. An atom's number is its place in the cell, and a bonded neighbour is any atom within about 1.3 times the sum of the covalent radii, which at a saddle can be a mere contact. Energies count from the surface before the step, with any arriving gas far away. Atoms' moments are Hirshfeld's. The dipole is the whole cell's, and is positive where its positive end is on top. The room above a site is the mean distance to the inhibitors' nearest heavy atom from points 1.5, 3 and 4.5 Å above it, each counted up to 6 Å. Positions are those of the precursor and the atoms that hold it, with the vacuum along +z.", "rates": "Rates are by transition-state theory, from each named method's energies on r²SCAN+rVV10's structures, with a value for each temperature. The spread is the range of the methods' logarithms. rev-vdW-DF2 and optB88-vdW are close kin, so their agreement shows little. Gases are ideal, with their translation, rigid rotation, symmetry number and spin. Vibrations from the clean face are r²SCAN+rVV10's harmonic ones for the same sort of state without the inhibitor, so they leave out any entropy that crowding takes. Estimated vibrations come from a rule of ours, which turns a gas's rigid motions into soft vibrations and is fitted to calculated ones, so their prefactors are only typical ones. On 919 calculated states, most of them outside that fit, it misses the free energy's thermal part by 12% on average (about 13-fold in a rate at 280 °C), and by far more with bulky ligands, so it's shifted to match a like calculated state where there is one. Every site is taken to cover 0.2 nm², to match the calculated one, to ignore its neighbours and to trap each molecule that strikes it while it's empty. Desorption follows from that by detailed balance. “At once” marks a constant over kT/h, about 10¹³ s⁻¹, where this theory fails and no spread is given. A reaction's rate is how fast an unreacted site is converted for good, if that were its only reaction. A product can fall back until its by-product leaves, or until a further step uses it up, which is assumed to take a second. Only the time that a site spends unreacted is counted, so a rate can exceed that step's. The rate includes the wait for a molecule, so it can't exceed the collisions, and methods that all reach that limit may still differ on the barrier. Tunnelling, other conformers and a weakly bound molecule's free gliding are left out, so the spread isn't the whole error. These are single steps on an ideal face, and not rates of growth."}, "known_errors": ["This method's transition states missed our check against measurements: r²SCAN+rVV10 put 18 of 19, mostly of small molecules on silicon and metals, lower against the gas than experiments do, and was off by 0.38 eV on average (76% of their mean size, or 3.7 decades in a rate at 250 °C), and rev-vdW-DF2 by 0.30 eV (59%). A second check judged r²SCAN+rVV10's mean errors by pass marks that we fixed beforehand. Its measurements are mostly of small molecules, and its desorptions mostly of weakly bound ones, near 200 K. The 55 free-energy barriers to desorption from metals were 22% off, mostly too high, which passes, but is no better than guessing one value for all (rev-vdW-DF2 was 30% off, mostly too low, and misses). Without Au and Ag r²SCAN+rVV10's error is 32%, which would miss. The 31 on bare oxides and graphite were 18% off, which passes (rev-vdW-DF2 was 29% off, and misses). The 20 prefactors of desorption were 1.5 decades off, mostly too high, which only just passes, but is no better than guessing one value for all. The 16 free-energy barriers to a first reaction on metals were 26% off, mostly too low, which misses (rev-vdW-DF2 was 26% off, mostly too low, and misses). The 14 free-energy barriers to a layer's decomposition on metals were 51% off, mostly too high, which misses, and is no better than guessing one value for all (rev-vdW-DF2 was 50% off, and misses). The worst was four times too high, in a perfect layer that left its fragments no free site, and 3 more layers gave no value. The 10 chances that a precursor reacts at a collision were 4.2 decades off, too high in 8, which misses, and is no better than guessing one value for all (rev-vdW-DF2 was 4.0 decades off, too high in 8, and misses). About half of those references are our estimates from the dose that saturates a face, whereas the calculation is for its best site. The 12 chances that H₂ or CH₄ reacts at a collision with a metal were 1.6 decades off, too high in 12, which passes (rev-vdW-DF2 was 1.0 decades off, too high in 10, and passes). The 43 full layers' densities were 27% off, which misses. On metals the outcome was right for 42 of 43 molecules that react on heating, and 18 of 27 that leave whole, which misses. Another 5 of its slowest cases hadn't ended. No rate was checked for a precursor of Mo, Ru or Hf, on a native oxide, or for any precursor on a layer.", "The layer is one packing in a small periodic cell, on an ideal slab, and a missing molecule repeats in every cell. A real layer has a range of gaps, and boundaries and dirt, and can spread aside to make room. A co-reactant can also change it, as by hydrolysing a silane's remaining ligands. So these numbers don't say whether a real film grows. No barrier in a layer has been checked against a measurement.", "Forty cases on layers were searched again, from another seed and with twice the effort. In r²SCAN+rVV10, 76 bound states moved by 0.06 eV on average (5% of the binding), and three were lower by 0.2 to 0.9 eV. 126 reactions' tops moved by 0.15 eV (13% of their mean distance from the gas's level): 12 were lower by 0.2 to 1.3 eV, and 14 higher by 0.2 to 1.0. So the fastest rate at 250 °C moved over a hundredfold on 17 of 75 faces. Both searches share their potentials and their rules for sites, and can miss the same path.", "Outside the rates, energies are electronic ones, extrapolated to no smearing, with no zero-point, thermal or entropy terms and no spin–orbit coupling. They hold for this slab and coverage, and the slab's size wasn't varied for this case.", "These are calculated steps on ideal slabs, and no forecast of whether or where a film grows, even where the methods agree. A rule that we built on such steps called 22 of 50 published cases of selective deposition rightly (44%), where always saying “no selectivity” gets 25."], "on_the_full_layer": {"the_layer_alone": {"room_above_the_roomiest_site_Å": 2.2, "work_function_eV": 2.65, "dipole_e_Å": 1.87}, "binding": {"doubts": ["Some of these results are doubtful; see the notes after them."], "value": {"quantity": "adsorption energy of the whole precursor, which is negative where it binds", "eV": {"r²SCAN+rVV10": -4.88, "optB88-vdW": -4.32, "rev-vdW-DF2": -4.31}, "agreement": "The slab's 3 methods with dispersion agree on the sign, and span 0.57 eV, or 12% of r²SCAN+rVV10's value."}, "held_by": "bonding of its Mo to the face's Mo and bonding of its Cl to the face's Mo", "shortest_distances_Å": {"its Cl to the face's Mo": 2.49, "its Mo to the face's Mo": 2.6}, "height_of_its_Mo_above_the_undisturbed_layer's_highest_heavy_atom_Å": -2.2, "bader_charge_of_the_bound_molecule_e": -2.0, "notes_on_the_results": {"doubts": ["The search moved inhibitors by up to 2.7 Å across the face, and the energies include that. No barrier to those moves was calculated, so the layer may block more than this shows."]}}, "reactions": [{"sort": "scission of its Mo–Cl bond", "equation": "MoCl₅ → MoCl₄* + Cl*", "outcome": "Its products didn't keep their bonds as DFT relaxed them."}], "not_searched": ["No further reaction was searched, since in the learned potential the precursor reacts freely with the face itself."], "note_on_the_rates": "The bound precursor hardly leaves at these temperatures, so its metal is taken up however slowly it then reacts.", "rates": {"celsius": [250, 400, 550], "gas_pressure_Pa": 10, "log10_collisions_with_a_site_per_second": [4.1, 4.1, 4.0], "the_whole_molecule": {"vibrations": "estimated", "entropy_of_adsorption_J_per_mol_K_at_400_C_and_1_bar": -195, "desorption": {"log10_prefactor_per_second_at_400_C": 18.1, "arrhenius_activation_energy_eV_at_400_C": {"r²SCAN+rVV10": 4.74, "rev-vdW-DF2": 4.18, "optB88-vdW": 4.18}, "log10_rate_constant_per_second": {"r²SCAN+rVV10": [-27.7, -17.4, -11.0], "rev-vdW-DF2": [-22.2, -13.2, -7.5], "optB88-vdW": [-22.3, -13.3, -7.6], "spread": [5.5, 4.2, 3.5]}}, "log10_share_of_sites_taken_if_it_did_not_react": {"r²SCAN+rVV10": [0.0, 0.0, 0.0], "rev-vdW-DF2": [0.0, 0.0, 0.0], "optB88-vdW": [0.0, 0.0, 0.0], "spread": [0.0, 0.0, 0.0]}}}, "notes_on_the_results": {"doubts": ["No reaction with lasting products was found, which doesn't show that there is none."]}}, "on_the_layer_with_one_molecule_missing": {"the_layer_alone": {"room_above_the_roomiest_site_Å": 3.5, "work_function_eV": 2.81, "dipole_e_Å": 1.74}, "binding": {"value": {"quantity": "adsorption energy of the whole precursor, which is negative where it binds", "eV": {"r²SCAN+rVV10": -6.62, "optB88-vdW": -6.17, "rev-vdW-DF2": -6.08}, "agreement": "The slab's 3 methods with dispersion agree on the sign, and span 0.54 eV, or 8% of r²SCAN+rVV10's value."}, "held_by": "bonding of its Mo to the face's Mo and bonding of its Cl to the face's Mo", "shortest_distances_Å": {"its Cl to the face's Mo": 2.49, "its Mo to the face's Mo": 2.55}, "height_of_its_Mo_above_the_undisturbed_layer's_highest_heavy_atom_Å": -1.7, "bader_charge_of_the_bound_molecule_e": -2.0, "notes_on_the_results": {"doubts": ["The search met a form of the layer that lies 0.15 eV below the one that it was given, and its energies count from that."]}}, "reactions": [{"sort": "scission of its Mo–Cl bond", "equation": "MoCl₅ → MoCl₄* + Cl*", "outcome": "DFT converged a saddle.", "doubts": ["Some of these results are doubtful; see the notes after them."], "values": [{"quantity": "energy of the saddle, from the layer and the gas apart", "eV": {"r²SCAN+rVV10": -6.42, "optB88-vdW": -5.82, "rev-vdW-DF2": -5.83}, "agreement": "The slab's 3 methods with dispersion agree on the sign, and span 0.60 eV, or 9% of r²SCAN+rVV10's value."}, {"quantity": "barrier, from the bound precursor to the saddle", "eV": {"r²SCAN+rVV10": 0.2, "optB88-vdW": 0.35, "rev-vdW-DF2": 0.25}, "agreement": "The slab's 3 methods with dispersion span 0.15 eV, or 75% of r²SCAN+rVV10's value."}, {"quantity": "reaction energy with all the products on the surface, from the layer and the gas apart", "eV": {"r²SCAN+rVV10": -6.64, "optB88-vdW": -6.1, "rev-vdW-DF2": -6.13}, "agreement": "The slab's 3 methods with dispersion agree on the sign, and span 0.54 eV, or 8% of r²SCAN+rVV10's value."}], "notes": ["In optB88-vdW the atoms' moments differ much from r²SCAN+rVV10's in the products on the surface.", "In rev-vdW-DF2 the atoms' moments differ much from r²SCAN+rVV10's in the products on the surface."], "states": [{"state": "the reaction's top", "energy_eV": -6.42, "lengths_Å": {"Mo134–Cl136": 3.13, "Mo134–Mo88": 2.66, "Cl136–Mo71": 2.46}, "height_of_its_Mo_above_the_undisturbed_layer's_highest_heavy_atom_Å": -1.7, "bonded_neighbours_Å": {"Mo71": "Cl136 2.46, 11 Mo at 2.63 to 3.18", "Mo88": "Cl139 2.53, 11 Mo at 2.66 to 3.23", "Mo134": "Cl135 2.36, Cl137 2.41, Cl138 2.41, Cl139 2.46, Mo88 2.66, Mo84 2.84, Mo71 2.90, Mo79 3.23", "Cl136": "Mo71 2.46, Mo76 2.65, Mo72 2.71"}, "bader_charges_e": {"Mo71": 0.2, "Mo88": 0.14, "Mo134": 1.1, "Cl136": -0.65}, "moments_muB": {"cell": 0.96, "Mo71": -0.03, "Mo88": -0.08, "Mo134": 0.99, "Cl136": 0.0}, "work_function_eV": 3.6, "dipole_e_Å": 1.05}, {"state": "the products on the surface", "energy_eV": -6.64, "lengths_Å": {"Mo134–Cl136": 3.66, "Mo134–Mo88": 2.48, "Cl136–Mo71": 2.48}, "height_of_its_Mo_above_the_undisturbed_layer's_highest_heavy_atom_Å": -1.7, "bonded_neighbours_Å": {"Mo71": "Cl136 2.48, 11 Mo at 2.64 to 3.22", "Mo88": "11 Mo at 2.48 to 3.20, Cl139 2.60", "Mo134": "Cl138 2.37, Cl135 2.38, Cl137 2.41, Cl139 2.50, Mo88 2.48, Mo84 2.95, Mo71 3.04, Mo79 3.16", "Cl136": "Mo71 2.48, Mo76 2.48, Mo72 2.65"}, "bader_charges_e": {"Mo71": 0.23, "Mo88": 0.12, "Mo134": 1.02, "Cl136": -0.64}, "moments_muB": {"cell": 0.8, "Mo71": 0.0, "Mo88": -0.1, "Mo134": 0.87, "Cl136": 0.0}, "work_function_eV": 3.36, "dipole_e_Å": 1.26}], "positions_Å": {"the reaction's top": "Mo68 10.32 -0.56 12.67; Mo71 8.07 1.69 12.57; Mo72 7.61 -1.03 12.76; Mo76 5.36 1.08 12.64; Mo79 10.97 4.78 12.75; Mo84 8.35 4.32 12.70; Mo88 10.71 2.11 12.59; Mo134 9.48 2.82 14.83; Cl135 7.68 4.31 15.10; Cl136 7.08 0.83 14.65; Cl137 11.01 4.64 15.25; Cl138 9.19 2.22 17.15; Cl139 11.12 0.98 14.82"}, "notes_on_the_results": {"doubts": ["Its saddle wasn't followed down to the reactants and the products.", "The search met a form of the layer that lies 0.15 eV below the one that it was given, and its energies count from that.", "The search moved inhibitors by up to 1.9 Å across the face, and the energies include that. No barrier to those moves was calculated, so the layer may block more than this shows."]}}], "not_searched": ["No further reaction was searched, since in the learned potential the precursor reacts freely with the face itself."], "note_on_the_rates": "The bound precursor hardly leaves at these temperatures, so its metal is taken up however slowly it then reacts.", "rates": {"celsius": [250, 400, 550], "gas_pressure_Pa": 10, "log10_collisions_with_a_site_per_second": [4.1, 4.1, 4.0], "the_whole_molecule": {"vibrations": "estimated", "entropy_of_adsorption_J_per_mol_K_at_400_C_and_1_bar": -195, "desorption": {"log10_prefactor_per_second_at_400_C": 18.1, "arrhenius_activation_energy_eV_at_400_C": {"r²SCAN+rVV10": 6.48, "rev-vdW-DF2": 5.94, "optB88-vdW": 6.03}, "log10_rate_constant_per_second": {"r²SCAN+rVV10": [-44.4, -30.5, -21.6], "rev-vdW-DF2": [-39.2, -26.4, -18.3], "optB88-vdW": [-40.1, -27.1, -18.9], "spread": [5.2, 4.1, 3.3]}}, "log10_share_of_sites_taken_if_it_did_not_react": {"r²SCAN+rVV10": [0.0, 0.0, 0.0], "rev-vdW-DF2": [0.0, 0.0, 0.0], "optB88-vdW": [0.0, 0.0, 0.0], "spread": [0.0, 0.0, 0.0]}}, "reactions": [{"equation": "MoCl₅ → MoCl₄* + Cl*", "note": "By r²SCAN+rVV10 at 250 °C its product mostly falls back, so its rate rests on the assumed further step, and would be higher if that is quicker, as when its parts move apart on the metal or one of them desorbs.", "vibrations": "from the clean face and estimated", "over_its_transition_state_from_the_bound_molecule": {"log10_prefactor_per_second_at_400_C": 13.2, "arrhenius_activation_energy_eV_at_400_C": {"r²SCAN+rVV10": 0.26, "rev-vdW-DF2": 0.31, "optB88-vdW": 0.41}, "log10_rate_constant_per_second": {"r²SCAN+rVV10": [10.8, 11.3, 11.6], "rev-vdW-DF2": [10.3, 10.9, 11.3], "optB88-vdW": [9.2, 10.1, 10.7], "spread": [1.6, 1.2, 0.9]}}, "log10_reverse_rate_constant_per_second": {"r²SCAN+rVV10": [10.5, 11.1, 11.5], "rev-vdW-DF2": [9.8, 10.6, 11.0], "optB88-vdW": [9.9, 10.7, 11.1], "spread": [0.7, 0.5, 0.5]}, "log10_rate_of_first_reaching_its_product_per_site_per_second": {"r²SCAN+rVV10": [4.1, 4.1, 4.0], "rev-vdW-DF2": [4.1, 4.1, 4.0], "optB88-vdW": [4.1, 4.1, 4.0], "spread": [0.0, 0.0, 0.0]}, "log10_rate_per_site_per_second": {"r²SCAN+rVV10": [0.2, 0.2, 0.1], "rev-vdW-DF2": [0.5, 0.4, 0.3], "optB88-vdW": [-0.7, -0.5, -0.4], "spread": [1.2, 0.9, 0.7]}}]}}, "run_times": ["annealing of the layer with the learned potential PET-MAD and D3(BJ), 2 runs (133 to 148 atoms): 457 to 702 s each on 16 vCPUs (AMD EPYC).", "search for the precursor's poses on the layer with the learned potential PET-MAD and D3(BJ), 2 runs (139 to 154 atoms): 795 to 978 s each on 16 vCPUs (AMD EPYC).", "search for the precursor's reaction in the layer with the learned potential PET-MAD and D3(BJ), 2 runs (139 to 154 atoms): 3,055 to 4,237 s each on 16 vCPUs (AMD EPYC).", "r²SCAN+rVV10 relaxation of a molecule in the DFT code, with the learned potential PET-MAD choosing the steps (6 atoms): 102 s on 8 vCPUs (AMD EPYC).", "r²SCAN+rVV10 single point of a molecule in the DFT code, with a search for lower electronic states (6 atoms): 49 s on 8 vCPUs (AMD EPYC).", "r²SCAN+rVV10 relaxation, with the learned potential PET-MAD choosing the steps, 8 runs (139 to 154 atoms): 482 to 920 s each on 32 vCPUs (AMD EPYC, Intel Xeon).", "anneals by molecular dynamics, and relaxations with a learned potential, and not DFT, 4 runs (139 to 154 atoms): 145 to 191 s each on one shared H100.", "r²SCAN+rVV10 single point, with a search for lower electronic states, 6 runs (139 to 154 atoms): 279 to 553 s each on 32 vCPUs (AMD EPYC, Intel Xeon).", "r²SCAN+rVV10 relaxation, with the learned potential PET-MAD choosing the steps, 3 runs (133 to 148 atoms): 62 to 467 s each on 16 vCPUs (AMD EPYC).", "r²SCAN+rVV10 single point, with a search for lower electronic states, 2 runs (133 to 148 atoms): 874 to 944 s each on 16 vCPUs (AMD EPYC).", "r²SCAN+rVV10 search for a saddle in the DFT code, with the learned potential PET-MAD choosing the steps, 3 runs (139 to 154 atoms): 1,560 to 3,411 s each on 32 vCPUs (AMD EPYC, Intel Xeon).", "rev-vdW-DF2 single point, with a search for lower electronic states, 2 runs (133 to 148 atoms): 397 to 664 s each on 16 vCPUs (AMD EPYC).", "optB88-vdW single point, with a search for lower electronic states, 2 runs (133 to 148 atoms): 454 to 477 s each on 16 vCPUs (AMD EPYC).", "rev-vdW-DF2 single point of a molecule in the DFT code, with a search for lower electronic states (6 atoms): 35 s on 8 vCPUs (AMD EPYC).", "optB88-vdW single point of a molecule in the DFT code, with a search for lower electronic states (6 atoms): 52 s on 8 vCPUs (AMD EPYC).", "rev-vdW-DF2 single point, with a search for lower electronic states, 6 runs (139 to 154 atoms): 224 to 931 s each on 32 vCPUs (AMD EPYC, Intel Xeon).", "optB88-vdW single point, with a search for lower electronic states, 6 runs (139 to 154 atoms): 199 to 901 s each on 32 vCPUs (AMD EPYC, Intel Xeon)."]}